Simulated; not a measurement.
{"formula": "Ni2IrSn4", "space_group": "C2/m", "property": "optical response and colour of a metal", "method": {"name": "r²SCAN", "program": "dft", "known_error": "In our tests on 21 metals, its reflectance near 633 nm missed the measured one by 4 percentage points in the median, but by 19 to 28 in copper, TiN and AuAl₂, and in an earlier test by 38 in VN."}, "notes": ["The spectrum is that of independent particles, without local fields or spin–orbit coupling. The free electrons' damping isn't calculated, but taken as 0.1 eV. The transitions between bands are smeared by 0.1 eV, and their lifetimes, which would smooth peaks and dips, are left out.", "A reflectance is a flat surface's at normal incidence, and the colour is that of its mirror reflection in daylight. They and ε are means over polarisations. The film is free-standing and has that mean ε, and the sunlight is AM1.5G. The sphere is far smaller than the wavelength, and a value for a range is a mean over photon energy. The dip is the lowest clear local minimum from 390 to 750 nm, and its place is only rough.", "The lowest plasmon is taken as the first energy at which ε₁ rises through zero with an ε₂ under 2, or under 5 if that zero is sharp. The strongest peak of energy loss can lie far higher. Over 8 eV ε₁ often grazes zero, so the plasmon can be many eV wide, and another zero could have counted. Its energy hasn't been tested against measurement."], "values": {"unscreened_plasma_energy_of_free_electrons_eV": 4.87, "least_unscreened_plasma_energy_over_polarisations_eV": 3.38, "polarisation_of_plasmon_and_onset": "in the direction in which the crystal conducts best", "lowest_plasmon_eV": 15.5, "interband_onset_eV": null, "reflectance_percent": {"450 nm": 46, "550 nm": 51, "633 nm": 52, "650 nm": 52}, "permittivity_at_633_nm": {"ε1": 2.6, "ε2": 21}, "dip_in_reflectance": {"wavelength_nm": 450, "reflectance_percent": 46}, "interband_ε2": {"0.5 eV": 53, "0.75 eV": 30, "1 eV": 24, "1.25 eV": 21, "1.5 eV": 19, "2 eV": 20, "3 eV": 16, "5 eV": 10}, "colour_CIELAB": {"L*": 77, "a*": 0, "b*": 4, "C*": 4}, "sunlight_absorbed_by_an_opaque_piece_percent": 44, "daylight_through_a_10_nm_film_percent": 25, "width_of_hyperbolic_range_eV": 0.0, "absorption_of_a_small_sphere_in_water_um2_per_um3": {"400 to 700 nm": 13, "700 to 1350 nm": 6.2}, "mean_interband_ε2_from_800_to_2500_nm": 27}, "structure": {"cell": {"a": 12.42, "b": 4.092, "c": 5.299, "beta": 105.16}, "sites": [["Ni", "4i", 0.2195, 0, 0.3372], ["Ir", "2a", 0, 0, 0], ["Sn", "4i", 0.1758, 0, 0.8127], ["Sn", "4i", 0.4251, 0, 0.6764]], "relaxed_in": "r²SCAN", "starting_structure": "a calculated one from the Alexandria database"}, "ground_state": {"method": "r²SCAN", "program": "dft", "energy_above_hull_meV_per_atom": 44, "magnetic_order": "none"}, "notes_on_the_results": {"notes": ["The free electrons' plasma energy is 4.87 eV (5.8 along b, 5.1 at 22° from c and 3.4 at 37° from a). The plasmon is given for light polarised in the direction in which the crystal conducts best. That polarisation's ε₁ first rises through zero at 1.72 eV, but with an ε₂ of 20 that is too damped to count as a plasmon. The lowest zero that is sharp, or has little loss, is the plasmon at 15.50 eV.", "For light polarised in the direction in which the crystal conducts best, the ε₂ of the transitions between bands is already over 1 at 0.3 eV, the lowest energy that is looked at, so no onset is given. A clear window, in which it stays under 1 just above the plasmon, is looked for only where the plasmon lies under 5 eV.", "At 633 nm, by axis, ε is −1.7 + 23i along b, 2.3 + 21i along c and 7.2 + 19i perpendicular to the bc plane. Depending on the polarisation, the reflectance runs from 48 to 57%, a contrast of 10 points by the unrounded values.", "The absorption of a small sphere of it in water has no strong, clear peak between 0.5 and 5 eV, but rises to 52 μm² per μm³ by 5 eV. The sphere's plasmon needs ε₁ near −3.5 and a small ε₂.", "From 1.91 eV to 2.71 eV, ε₁ is negative for one polarisation and positive for another, and that is the widest of several such stretches. But to count as hyperbolic it has to be larger in size than ε₂ in both, and no such range is 0.05 eV wide. Within that stretch it comes nearest at 2.08 eV, where ε is −3.8 + 20i along b and 6.7 + 18i nearly perpendicular to the bc plane."]}, "run_times": {"this_property": ["r²SCAN single point with independent-particle optics (7 atoms, 450 k-points, 110 bands, k·p interpolation between the k-points): 2.4 min on 4 vCPUs (AMD EPYC)."]}}